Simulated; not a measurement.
{"formula": "LaEuBr4", "space_group": "C2/c", "property": "Mössbauer parameters", "of": {"nucleus": "151Eu"}, "method": {"name": "r²SCAN+rVV10", "program": "dft", "known_error": "These runs use the DFT code's usual PAW data, as the ground state did."}, "notes": ["The parameters are for atoms at rest. Velocities are for the γ ray of 21.54 keV. The coupling is eQVzz, for the ground level's tabulated quadrupole moment Q of +903 mb (Stone, IAEA, INDC(NDS)-0833, 2021).", "The isomer shift is against EuF₃, from the density at the nucleus by a straight line that is fitted to the measured shifts of 26 sites. It spreads the shifts of Eu(II) about half as widely again as they are measured. For Eu(III) it has held only in oxides and a fluoride. Beside Cl and Br, r²SCAN left that ion partly divalent, and its shift 4 mm/s too low. We haven't compared this nucleus's calculated couplings with measured ones.", "Spin–orbit coupling is left out, which can move the gradients at and beside Eu. In our tests it moved some heavy elements' by next to nothing, and Bi's in Bi₂Se₃ by over half.", "The gradients are those of the magnetic state, whose order, uneven filling of the orbitals or slight distortion can give a site a gradient or an asymmetry that the structure's symmetry forbids.", "In a metal, Eu that is really trivalent or of intermediate valence can come out too nearly divalent, with a shift that is several mm/s too low.", "Where the asymmetry is near 1, the signs and Vzz's axis say little.", "The line was fitted to shifts from −13.6 to +0.8 mm/s, so one outside that range may be further off.", "The remaining notes are on the crystal's structure and ground state.", "r²SCAN can make the volume of a compound of divalent Eu 5% too small."], "caution": "The crystal's structure or ground state is in some doubt; see the notes after the results.", "values": {"sites": {"Eu": {"isomer_shift_mm_per_s": -14.6, "quadrupole_coupling_mm_per_s": 4.97, "Vzz_1e21_V_per_m2": 3.95, "asymmetry": 0.84, "Vzz_axis": "at 53° to its shortest bond (to Br)"}}}, "structure": {"cell": {"a": 9.538, "b": 13.568, "c": 7.06, "beta": 125.39}, "sites": [["La", "4e", 0, 0.0033, 0.25], ["Eu", "4e", 0, 0.6348, 0.25], ["Br", "8f", 0.1229, 0.1805, 0.0853], ["Br", "8f", 0.19, 0.4387, 0.2561]], "relaxed_in": "r²SCAN+rVV10", "starting_structure": "a guess, made by putting other elements into another crystal's structure, and relaxing or resizing it with learned potentials"}, "ground_state": {"method": "r²SCAN+rVV10", "program": "dft", "energy_above_hull_meV_per_atom": 0, "magnetic_order": "ferromagnetic", "kind_of_order_is_decided_in_this_method": false}, "notes_on_the_results": {"notes": ["No hyperfine field is given, since in our tests at Eu and Gd its contact part was 3 to 8 times the whole measured field.", "The remaining notes are on the crystal's structure and ground state.", "The magnetic order is undecided, since the lowest states are too close to rank with confidence.", "r²SCAN puts europium's filled 4f states too high, which often closes a gap, and then makes its magnetic order unreliable. In that functional the crystal's electrons nearly fill whole bands, so the real one may well be a semiconductor.", "r²SCAN+rVV10 can choose the wrong magnetic order in a metal."]}, "run_times": {"this_property": ["r²SCAN+rVV10 single point with electric field gradients (12 atoms, 540 k-points, spin-polarised): 1.7 min on 16 vCPUs (Intel Xeon).", "r²SCAN+rVV10 single point with electric field gradients on a coarser k-mesh as a check (12 atoms, 252 k-points, spin-polarised): 65 s on 16 vCPUs (Intel Xeon).", "Together these used 45 vCPU-minutes."]}}